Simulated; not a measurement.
{"series": "A molecule breaks one of a surface atom's bonds (the etchant: ClF₃; the proton's relay: none; the surface: α-cristobalite SiO₂(101) with 4.9 F per nm²; the site: 1; the atom's end groups at first: F; the kind of bond: one to the solid; the earlier steps' gas: HF)", "what_changes": "the number of earlier steps on that atom", "about": "These values are gathered from the members' own records, and the series may have further members that aren't given here. A pair of members is compared in the methods that have both. The methods disagree on it if two put it in opposite orders, each by more than any stated margin, and it's otherwise too close to tell if one is within that margin. Signs are counted likewise. A percentage is null where the mean size is within the margin. Agreement between methods doesn't show that they're right.", "quantities": [{"quantity": "the barrier from the lowest earlier minimum on the surface to the saddle, in eV", "methods_and_checks": ["Plane-wave PAW DFT on slabs in VASP 6.6.1, with no zero-point terms. A learned potential proposed the structures, r²SCAN+rVV10 converged them, and any other method is a single point on those. Where 17 saddles from the same search were set against experiments, mostly for small molecules on silicon and metals, r²SCAN+rVV10's energy from the gas was off by 0.38 eV on average (70% of their mean size), and too low in 16. Against seven measured activation energies of eliminations from silanes, halodisilanes and germanes in the gas, r²SCAN+rVV10 with zero-point terms was off by 0.18 eV on average (8%), and missed our mark on the changes between like reactions (0.28 eV off, or about 100% of their mean size). On those molecules ωB97M-V (7%) and CCSD(T) (5%) met our marks. The highest step of one atom's removal didn't predict the measured activation energies of eight whole etches of Si and SiO₂, and missed our mark. Three of those, all by halogens or their atoms, had a stage for which no path to a stable product was found, and the other five were off by 0.8 eV on average (about 80%). These checks, and any counts of repeated searches, are from calculations in our DFT code, another code. The quickest 26 of 28 steps that were searched afresh in both codes had the same sort of outcome, though in one a search found only a part of the path. Their r²SCAN+rVV10 barriers and other energies differed by a mean 0.018 eV (under 2%), and by at most 0.05 eV but for two reaction energies (0.13 and 0.28 eV), whose searches probably found different products. The other 2 weren't compared. RPBE has no dispersion term, so can put a state that dispersion binds, as it does a large adsorbed molecule, far too high. The methods' agreement is therefore also counted without it. A value “on a cluster” is a hybrid's on the slab, corrected to the named method on a cluster that is cut from it, and so isn't independent of that hybrid's."], "members": [{"member": "0, (*O)₃SiF, bond to *O (a back bond)", "note": "Its own record lists a doubt.", "r²SCAN+rVV10": 0.78, "CCSD(T) on a cluster": 1.04, "HSE06-D3(BJ)": 0.97, "rev-vdW-DF2": 0.71, "RPBE": 0.99, "ωB97M-V on a cluster": 1.03}, {"member": "1, (*O)₂SiF₂, bond to *O (a back bond)", "note": "Its own record lists a doubt.", "r²SCAN+rVV10": 0.78, "CCSD(T) on a cluster": 1.07, "HSE06-D3(BJ)": 1.02, "rev-vdW-DF2": 0.77, "RPBE": 1.3, "ωB97M-V on a cluster": 1.04}, {"member": "2, (*O)SiF₃, bond to *O (a back bond)", "note": "The etchant first binds elsewhere (F107–Cl109), so the path includes its moves there and back."}], "agreement": {"margin": 0.03, "all methods but CCSD(T) on a cluster and RPBE and ωB97M-V on a cluster": {"on_each_member's_sign": {"agree": 2, "disagree": 0}, "on_each_pair's_order": {"agree": 0, "disagree": 0, "too_close_to_tell": 1}}, "all methods": {"on_each_member's_sign": {"agree": 2, "disagree": 0}, "on_each_pair's_order": {"agree": 0, "disagree": 0, "too_close_to_tell": 1}}, "HSE06-D3(BJ) against r²SCAN+rVV10": {"on_each_member's_sign": {"agree": 2, "disagree": 0}, "on_each_pair's_order": {"agree": 0, "disagree": 0, "too_close_to_tell": 1}, "mean_difference": 0.215, "mean_absolute_difference_as_percent_of_the_mean_size": 27.6, "mean_absolute_difference_in_changes_between_members_as_percent_of_their_mean_size": null}, "rev-vdW-DF2 against r²SCAN+rVV10": {"on_each_member's_sign": {"agree": 2, "disagree": 0}, "on_each_pair's_order": {"agree": 0, "disagree": 0, "too_close_to_tell": 1}, "mean_difference": -0.04, "mean_absolute_difference_as_percent_of_the_mean_size": 5.1, "mean_absolute_difference_in_changes_between_members_as_percent_of_their_mean_size": null}, "CCSD(T) on a cluster against r²SCAN+rVV10": {"on_each_member's_sign": {"agree": 2, "disagree": 0}, "on_each_pair's_order": {"agree": 0, "disagree": 0, "too_close_to_tell": 1}, "mean_difference": 0.275, "mean_absolute_difference_as_percent_of_the_mean_size": 35.3, "mean_absolute_difference_in_changes_between_members_as_percent_of_their_mean_size": null}, "RPBE against r²SCAN+rVV10": {"on_each_member's_sign": {"agree": 2, "disagree": 0}, "on_each_pair's_order": {"agree": 0, "disagree": 0, "too_close_to_tell": 1}, "mean_difference": 0.365, "mean_absolute_difference_as_percent_of_the_mean_size": 46.8, "mean_absolute_difference_in_changes_between_members_as_percent_of_their_mean_size": null}, "ωB97M-V on a cluster against r²SCAN+rVV10": {"on_each_member's_sign": {"agree": 2, "disagree": 0}, "on_each_pair's_order": {"agree": 0, "disagree": 0, "too_close_to_tell": 1}, "mean_difference": 0.255, "mean_absolute_difference_as_percent_of_the_mean_size": 32.7, "mean_absolute_difference_in_changes_between_members_as_percent_of_their_mean_size": null}}}, {"quantity": "the largest rise on the whole way from the reactants to the products, any desorption included, in eV", "methods_and_checks": ["Plane-wave PAW DFT on slabs in VASP 6.6.1, with no zero-point terms. A learned potential proposed the structures, r²SCAN+rVV10 converged them, and any other method is a single point on those. Where 17 saddles from the same search were set against experiments, mostly for small molecules on silicon and metals, r²SCAN+rVV10's energy from the gas was off by 0.38 eV on average (70% of their mean size), and too low in 16. Against seven measured activation energies of eliminations from silanes, halodisilanes and germanes in the gas, r²SCAN+rVV10 with zero-point terms was off by 0.18 eV on average (8%), and missed our mark on the changes between like reactions (0.28 eV off, or about 100% of their mean size). On those molecules ωB97M-V (7%) and CCSD(T) (5%) met our marks. The highest step of one atom's removal didn't predict the measured activation energies of eight whole etches of Si and SiO₂, and missed our mark. Three of those, all by halogens or their atoms, had a stage for which no path to a stable product was found, and the other five were off by 0.8 eV on average (about 80%). These checks, and any counts of repeated searches, are from calculations in our DFT code, another code. The quickest 26 of 28 steps that were searched afresh in both codes had the same sort of outcome, though in one a search found only a part of the path. Their r²SCAN+rVV10 barriers and other energies differed by a mean 0.018 eV (under 2%), and by at most 0.05 eV but for two reaction energies (0.13 and 0.28 eV), whose searches probably found different products. The other 2 weren't compared. RPBE has no dispersion term, so can put a state that dispersion binds, as it does a large adsorbed molecule, far too high. The methods' agreement is therefore also counted without it. A value “on a cluster” is a hybrid's on the slab, corrected to the named method on a cluster that is cut from it, and so isn't independent of that hybrid's."], "members": [{"member": "0, (*O)₃SiF, bond to *O (a back bond)", "note": "Its own record lists a doubt.", "r²SCAN+rVV10": 0.78, "CCSD(T) on a cluster": 1.04, "HSE06-D3(BJ)": 0.97, "rev-vdW-DF2": 0.71, "RPBE": 1.27, "ωB97M-V on a cluster": 1.03}, {"member": "1, (*O)₂SiF₂, bond to *O (a back bond)", "note": "Its own record lists a doubt.", "r²SCAN+rVV10": 0.78, "CCSD(T) on a cluster": 1.07, "HSE06-D3(BJ)": 1.02, "rev-vdW-DF2": 0.77, "RPBE": 1.41, "ωB97M-V on a cluster": 1.04}, {"member": "2, (*O)SiF₃, bond to *O (a back bond)", "note": "The etchant first binds elsewhere (F107–Cl109), so the path includes its moves there and back."}], "agreement": {"margin": 0.03, "all methods but CCSD(T) on a cluster and RPBE and ωB97M-V on a cluster": {"on_each_member's_sign": {"agree": 2, "disagree": 0}, "on_each_pair's_order": {"agree": 0, "disagree": 0, "too_close_to_tell": 1}}, "all methods": {"on_each_member's_sign": {"agree": 2, "disagree": 0}, "on_each_pair's_order": {"agree": 0, "disagree": 0, "too_close_to_tell": 1}}, "HSE06-D3(BJ) against r²SCAN+rVV10": {"on_each_member's_sign": {"agree": 2, "disagree": 0}, "on_each_pair's_order": {"agree": 0, "disagree": 0, "too_close_to_tell": 1}, "mean_difference": 0.215, "mean_absolute_difference_as_percent_of_the_mean_size": 27.6, "mean_absolute_difference_in_changes_between_members_as_percent_of_their_mean_size": null}, "rev-vdW-DF2 against r²SCAN+rVV10": {"on_each_member's_sign": {"agree": 2, "disagree": 0}, "on_each_pair's_order": {"agree": 0, "disagree": 0, "too_close_to_tell": 1}, "mean_difference": -0.04, "mean_absolute_difference_as_percent_of_the_mean_size": 5.1, "mean_absolute_difference_in_changes_between_members_as_percent_of_their_mean_size": null}, "CCSD(T) on a cluster against r²SCAN+rVV10": {"on_each_member's_sign": {"agree": 2, "disagree": 0}, "on_each_pair's_order": {"agree": 0, "disagree": 0, "too_close_to_tell": 1}, "mean_difference": 0.275, "mean_absolute_difference_as_percent_of_the_mean_size": 35.3, "mean_absolute_difference_in_changes_between_members_as_percent_of_their_mean_size": null}, "RPBE against r²SCAN+rVV10": {"on_each_member's_sign": {"agree": 2, "disagree": 0}, "on_each_pair's_order": {"agree": 0, "disagree": 0, "too_close_to_tell": 1}, "mean_difference": 0.56, "mean_absolute_difference_as_percent_of_the_mean_size": 71.8, "mean_absolute_difference_in_changes_between_members_as_percent_of_their_mean_size": null}, "ωB97M-V on a cluster against r²SCAN+rVV10": {"on_each_member's_sign": {"agree": 2, "disagree": 0}, "on_each_pair's_order": {"agree": 0, "disagree": 0, "too_close_to_tell": 1}, "mean_difference": 0.255, "mean_absolute_difference_as_percent_of_the_mean_size": 32.7, "mean_absolute_difference_in_changes_between_members_as_percent_of_their_mean_size": null}}}, {"quantity": "the saddle's energy from the gas, in eV", "methods_and_checks": ["Plane-wave PAW DFT on slabs in VASP 6.6.1, with no zero-point terms. A learned potential proposed the structures, r²SCAN+rVV10 converged them, and any other method is a single point on those. Where 17 saddles from the same search were set against experiments, mostly for small molecules on silicon and metals, r²SCAN+rVV10's energy from the gas was off by 0.38 eV on average (70% of their mean size), and too low in 16. Against seven measured activation energies of eliminations from silanes, halodisilanes and germanes in the gas, r²SCAN+rVV10 with zero-point terms was off by 0.18 eV on average (8%), and missed our mark on the changes between like reactions (0.28 eV off, or about 100% of their mean size). On those molecules ωB97M-V (7%) and CCSD(T) (5%) met our marks. The highest step of one atom's removal didn't predict the measured activation energies of eight whole etches of Si and SiO₂, and missed our mark. Three of those, all by halogens or their atoms, had a stage for which no path to a stable product was found, and the other five were off by 0.8 eV on average (about 80%). These checks, and any counts of repeated searches, are from calculations in our DFT code, another code. The quickest 26 of 28 steps that were searched afresh in both codes had the same sort of outcome, though in one a search found only a part of the path. Their r²SCAN+rVV10 barriers and other energies differed by a mean 0.018 eV (under 2%), and by at most 0.05 eV but for two reaction energies (0.13 and 0.28 eV), whose searches probably found different products. The other 2 weren't compared. RPBE has no dispersion term, so can put a state that dispersion binds, as it does a large adsorbed molecule, far too high. The methods' agreement is therefore also counted without it. A value “on a cluster” is a hybrid's on the slab, corrected to the named method on a cluster that is cut from it, and so isn't independent of that hybrid's."], "members": [{"member": "0, (*O)₃SiF, bond to *O (a back bond)", "note": "Its own record lists a doubt.", "r²SCAN+rVV10": 0.41, "CCSD(T) on a cluster": 0.82, "HSE06-D3(BJ)": 0.74, "rev-vdW-DF2": 0.42, "RPBE": 1.18, "ωB97M-V on a cluster": 0.8}, {"member": "1, (*O)₂SiF₂, bond to *O (a back bond)", "note": "Its own record lists a doubt.", "r²SCAN+rVV10": 0.43, "CCSD(T) on a cluster": 0.8, "HSE06-D3(BJ)": 0.76, "rev-vdW-DF2": 0.51, "RPBE": 1.41, "ωB97M-V on a cluster": 0.77}, {"member": "2, (*O)SiF₃, bond to *O (a back bond)", "note": "The etchant first binds elsewhere (F107–Cl109), so the path includes its moves there and back."}], "agreement": {"margin": 0.03, "all methods but CCSD(T) on a cluster and RPBE and ωB97M-V on a cluster": {"on_each_member's_sign": {"agree": 2, "disagree": 0}, "on_each_pair's_order": {"agree": 0, "disagree": 0, "too_close_to_tell": 1}}, "all methods": {"on_each_member's_sign": {"agree": 2, "disagree": 0}, "on_each_pair's_order": {"agree": 0, "disagree": 0, "too_close_to_tell": 1}}, "HSE06-D3(BJ) against r²SCAN+rVV10": {"on_each_member's_sign": {"agree": 2, "disagree": 0}, "on_each_pair's_order": {"agree": 0, "disagree": 0, "too_close_to_tell": 1}, "mean_difference": 0.33, "mean_absolute_difference_as_percent_of_the_mean_size": 78.6, "mean_absolute_difference_in_changes_between_members_as_percent_of_their_mean_size": null}, "rev-vdW-DF2 against r²SCAN+rVV10": {"on_each_member's_sign": {"agree": 2, "disagree": 0}, "on_each_pair's_order": {"agree": 0, "disagree": 0, "too_close_to_tell": 1}, "mean_difference": 0.045, "mean_absolute_difference_as_percent_of_the_mean_size": 10.7, "mean_absolute_difference_in_changes_between_members_as_percent_of_their_mean_size": null}, "CCSD(T) on a cluster against r²SCAN+rVV10": {"on_each_member's_sign": {"agree": 2, "disagree": 0}, "on_each_pair's_order": {"agree": 0, "disagree": 0, "too_close_to_tell": 1}, "mean_difference": 0.39, "mean_absolute_difference_as_percent_of_the_mean_size": 92.9, "mean_absolute_difference_in_changes_between_members_as_percent_of_their_mean_size": null}, "RPBE against r²SCAN+rVV10": {"on_each_member's_sign": {"agree": 2, "disagree": 0}, "on_each_pair's_order": {"agree": 0, "disagree": 0, "too_close_to_tell": 1}, "mean_difference": 0.875, "mean_absolute_difference_as_percent_of_the_mean_size": 208.3, "mean_absolute_difference_in_changes_between_members_as_percent_of_their_mean_size": null}, "ωB97M-V on a cluster against r²SCAN+rVV10": {"on_each_member's_sign": {"agree": 2, "disagree": 0}, "on_each_pair's_order": {"agree": 0, "disagree": 0, "too_close_to_tell": 1}, "mean_difference": 0.365, "mean_absolute_difference_as_percent_of_the_mean_size": 86.9, "mean_absolute_difference_in_changes_between_members_as_percent_of_their_mean_size": null}}}, {"quantity": "the adsorption energy, in eV", "methods_and_checks": ["Plane-wave PAW DFT on slabs in VASP 6.6.1, with no zero-point terms. A learned potential proposed the structures, r²SCAN+rVV10 converged them, and any other method is a single point on those. Where 17 saddles from the same search were set against experiments, mostly for small molecules on silicon and metals, r²SCAN+rVV10's energy from the gas was off by 0.38 eV on average (70% of their mean size), and too low in 16. Against seven measured activation energies of eliminations from silanes, halodisilanes and germanes in the gas, r²SCAN+rVV10 with zero-point terms was off by 0.18 eV on average (8%), and missed our mark on the changes between like reactions (0.28 eV off, or about 100% of their mean size). On those molecules ωB97M-V (7%) and CCSD(T) (5%) met our marks. The highest step of one atom's removal didn't predict the measured activation energies of eight whole etches of Si and SiO₂, and missed our mark. Three of those, all by halogens or their atoms, had a stage for which no path to a stable product was found, and the other five were off by 0.8 eV on average (about 80%). These checks, and any counts of repeated searches, are from calculations in our DFT code, another code. The quickest 26 of 28 steps that were searched afresh in both codes had the same sort of outcome, though in one a search found only a part of the path. Their r²SCAN+rVV10 barriers and other energies differed by a mean 0.018 eV (under 2%), and by at most 0.05 eV but for two reaction energies (0.13 and 0.28 eV), whose searches probably found different products. The other 2 weren't compared. RPBE has no dispersion term, so can put a state that dispersion binds, as it does a large adsorbed molecule, far too high. The methods' agreement is therefore also counted without it. A value “on a cluster” is a hybrid's on the slab, corrected to the named method on a cluster that is cut from it, and so isn't independent of that hybrid's."], "members": [{"member": "0, (*O)₃SiF, bond to *O (a back bond)", "note": "Its own record lists a doubt.", "r²SCAN+rVV10": -0.37, "CCSD(T) on a cluster": -0.22, "HSE06-D3(BJ)": -0.23, "rev-vdW-DF2": -0.29, "RPBE": 0.2, "ωB97M-V on a cluster": -0.23}, {"member": "1, (*O)₂SiF₂, bond to *O (a back bond)", "note": "Its own record lists a doubt.", "r²SCAN+rVV10": -0.35, "CCSD(T) on a cluster": -0.28, "HSE06-D3(BJ)": -0.26, "rev-vdW-DF2": -0.26, "RPBE": 0.11, "ωB97M-V on a cluster": -0.27}, {"member": "2, (*O)SiF₃, bond to *O (a back bond)", "note": "Its own record lists a doubt.", "r²SCAN+rVV10": -0.51, "CCSD(T) on a cluster": -0.38, "HSE06-D3(BJ)": -0.37, "rev-vdW-DF2": -0.44, "RPBE": 0.16, "ωB97M-V on a cluster": -0.38}], "agreement": {"margin": 0.03, "all methods but CCSD(T) on a cluster and RPBE and ωB97M-V on a cluster": {"on_each_member's_sign": {"agree": 3, "disagree": 0}, "on_each_pair's_order": {"agree": 2, "disagree": 0, "too_close_to_tell": 1}}, "all methods": {"on_each_member's_sign": {"agree": 0, "disagree": 3}, "on_each_pair's_order": {"agree": 1, "disagree": 1, "too_close_to_tell": 1}}, "HSE06-D3(BJ) against r²SCAN+rVV10": {"on_each_member's_sign": {"agree": 3, "disagree": 0}, "on_each_pair's_order": {"agree": 2, "disagree": 0, "too_close_to_tell": 1}, "mean_difference": 0.123, "mean_absolute_difference_as_percent_of_the_mean_size": 30.1, "mean_absolute_difference_in_changes_between_members_as_percent_of_their_mean_size": 31.3}, "rev-vdW-DF2 against r²SCAN+rVV10": {"on_each_member's_sign": {"agree": 3, "disagree": 0}, "on_each_pair's_order": {"agree": 2, "disagree": 0, "too_close_to_tell": 1}, "mean_difference": 0.08, "mean_absolute_difference_as_percent_of_the_mean_size": 19.5, "mean_absolute_difference_in_changes_between_members_as_percent_of_their_mean_size": 12.5}, "CCSD(T) on a cluster against r²SCAN+rVV10": {"on_each_member's_sign": {"agree": 3, "disagree": 0}, "on_each_pair's_order": {"agree": 2, "disagree": 0, "too_close_to_tell": 1}, "mean_difference": 0.117, "mean_absolute_difference_as_percent_of_the_mean_size": 28.5, "mean_absolute_difference_in_changes_between_members_as_percent_of_their_mean_size": 50.0}, "RPBE against r²SCAN+rVV10": {"on_each_member's_sign": {"agree": 0, "disagree": 3}, "on_each_pair's_order": {"agree": 1, "disagree": 1, "too_close_to_tell": 1}, "mean_difference": 0.567, "mean_absolute_difference_as_percent_of_the_mean_size": 138.2, "mean_absolute_difference_in_changes_between_members_as_percent_of_their_mean_size": 131.2}, "ωB97M-V on a cluster against r²SCAN+rVV10": {"on_each_member's_sign": {"agree": 3, "disagree": 0}, "on_each_pair's_order": {"agree": 2, "disagree": 0, "too_close_to_tell": 1}, "mean_difference": 0.117, "mean_absolute_difference_as_percent_of_the_mean_size": 28.5, "mean_absolute_difference_in_changes_between_members_as_percent_of_their_mean_size": 37.5}}}, {"quantity": "the reaction energy, in eV", "methods_and_checks": ["Plane-wave PAW DFT on slabs in VASP 6.6.1, with no zero-point terms. A learned potential proposed the structures, r²SCAN+rVV10 converged them, and any other method is a single point on those. Where 17 saddles from the same search were set against experiments, mostly for small molecules on silicon and metals, r²SCAN+rVV10's energy from the gas was off by 0.38 eV on average (70% of their mean size), and too low in 16. Against seven measured activation energies of eliminations from silanes, halodisilanes and germanes in the gas, r²SCAN+rVV10 with zero-point terms was off by 0.18 eV on average (8%), and missed our mark on the changes between like reactions (0.28 eV off, or about 100% of their mean size). On those molecules ωB97M-V (7%) and CCSD(T) (5%) met our marks. The highest step of one atom's removal didn't predict the measured activation energies of eight whole etches of Si and SiO₂, and missed our mark. Three of those, all by halogens or their atoms, had a stage for which no path to a stable product was found, and the other five were off by 0.8 eV on average (about 80%). These checks, and any counts of repeated searches, are from calculations in our DFT code, another code. The quickest 26 of 28 steps that were searched afresh in both codes had the same sort of outcome, though in one a search found only a part of the path. Their r²SCAN+rVV10 barriers and other energies differed by a mean 0.018 eV (under 2%), and by at most 0.05 eV but for two reaction energies (0.13 and 0.28 eV), whose searches probably found different products. The other 2 weren't compared. RPBE has no dispersion term, so can put a state that dispersion binds, as it does a large adsorbed molecule, far too high. The methods' agreement is therefore also counted without it. A value “on a cluster” is a hybrid's on the slab, corrected to the named method on a cluster that is cut from it, and so isn't independent of that hybrid's."], "members": [{"member": "0, (*O)₃SiF, bond to *O (a back bond)", "note": "Its own record lists a doubt. It's to the lowest product found. The path's own is +0.25 eV in r²SCAN+rVV10.", "r²SCAN+rVV10": -0.34, "HSE06-D3(BJ)": -0.05, "rev-vdW-DF2": -0.08, "RPBE": 0.95}, {"member": "1, (*O)₂SiF₂, bond to *O (a back bond)", "note": "Its own record lists a doubt. It's to the lowest product found, which is at another bond or site than the path. The path's own is -0.37 eV in r²SCAN+rVV10.", "r²SCAN+rVV10": -0.81, "HSE06-D3(BJ)": -0.5, "rev-vdW-DF2": -0.62, "RPBE": 0.29}, {"member": "2, (*O)SiF₃, bond to *O (a back bond)", "note": "Its own record lists a doubt. It's to the lowest product found. The path's own is -0.15 eV in r²SCAN+rVV10. In the lowest product one of the etchant's atoms bridges two others.", "r²SCAN+rVV10": -0.67, "HSE06-D3(BJ)": -0.58, "rev-vdW-DF2": -0.66, "RPBE": -0.57}], "agreement": {"margin": 0.03, "all methods but RPBE": {"on_each_member's_sign": {"agree": 3, "disagree": 0}, "on_each_pair's_order": {"agree": 2, "disagree": 1}}, "all methods": {"on_each_member's_sign": {"agree": 1, "disagree": 2}, "on_each_pair's_order": {"agree": 2, "disagree": 1}}, "HSE06-D3(BJ) against r²SCAN+rVV10": {"on_each_member's_sign": {"agree": 3, "disagree": 0}, "on_each_pair's_order": {"agree": 2, "disagree": 1}, "mean_difference": 0.23, "mean_absolute_difference_as_percent_of_the_mean_size": 37.9, "mean_absolute_difference_in_changes_between_members_as_percent_of_their_mean_size": 46.8}, "rev-vdW-DF2 against r²SCAN+rVV10": {"on_each_member's_sign": {"agree": 3, "disagree": 0}, "on_each_pair's_order": {"agree": 2, "disagree": 1}, "mean_difference": 0.153, "mean_absolute_difference_as_percent_of_the_mean_size": 25.3, "mean_absolute_difference_in_changes_between_members_as_percent_of_their_mean_size": 53.2}, "RPBE against r²SCAN+rVV10": {"on_each_member's_sign": {"agree": 1, "disagree": 2}, "on_each_pair's_order": {"agree": 2, "disagree": 1}, "mean_difference": 0.83, "mean_absolute_difference_as_percent_of_the_mean_size": 136.8, "mean_absolute_difference_in_changes_between_members_as_percent_of_their_mean_size": 253.2}}}]}